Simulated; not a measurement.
{"formula": "La2Pd2Si", "space_group": "Immm", "property": "electric field gradients and quadrupole couplings", "method": {"name": "r²SCAN", "program": "our DFT code", "known_error": "In our tests on 74 crystals, 83 quadrupole couplings of various elements lay typically 10% from the measured ones, and within 25% four times in five, though small ones can be far off."}, "notes": ["The gradients are for atoms at rest. Vzz is the tensor's principal value of largest size. A coupling is the size of eQVzz/h, for the isotope's tabulated quadrupole moment Q (Stone, IAEA, INDC(NDS)-0833, 2021).", "The gradient at Pd is what is left of large parts that cancel. In our repeats of gradients over 0.3 × 10²¹ V/m² that passed our other checks, our DFT code's and VASP's sizes differed by over a quarter at 3 of 36 sites of Pd and 12 of 55 of Pt."], "caution": "Some of these results are doubtful; see the notes after them.", "structure": {"cell": {"a": 4.529, "b": 5.674, "c": 8.678}, "sites": [["La", "4i", 0, 0, 0.3006], ["Pd", "4g", 0, 0.2543, 0], ["Si", "2b", 0, 0.5, 0.5]], "relaxed_in": "r²SCAN", "starting_structure": "a calculated one from the Alexandria database"}, "values": {"sites": {"La": {"Vzz_1e21_V_per_m2": 8.16, "asymmetry": 0.37, "Vzz_axis": "along b", "isotope": "139La", "quadrupole_coupling_size_MHz": 40.7, "highest_NQR_line_MHz": 8.59}, "Pd": {"Vzz_1e21_V_per_m2": 21.1, "asymmetry": 0.07, "isotope": "105Pd", "quadrupole_coupling_size_MHz": 337, "highest_NQR_line_MHz": 101}, "Si": {"Vzz_1e21_V_per_m2": -1.85, "asymmetry": 0.44}}}, "ground_state": {"method": "r²SCAN", "program": "our DFT code", "energy_above_hull_meV_per_atom": 62, "magnetic_order": "none"}, "notes_on_the_results": {"notes": ["At Pd and Si, a coarser mesh of k-points may change the gradient by up to a quarter, or by 0.04 × 10²¹ V/m² where it is small."]}, "run_times": {"this_property": ["Our DFT code, r²SCAN single point with electric field gradients (5 atoms, 3,456 k-points): 16 s on 16 vCPUs (AMD EPYC).", "Our DFT code, r²SCAN single point with electric field gradients (5 atoms, 1,600 k-points): 22 s on 4 vCPUs (AMD EPYC).", "Together these used 5.7 vCPU-minutes."]}}